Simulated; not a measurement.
{"title": "CCl₄ breaking its C–Cl bond, on bare RuO₂(110)", "sort": "an etchant's dissociation", "process": "chemical etching, by neutral molecules or atoms in a vacuum, with no ions, light or solvent", "equation": "the surface + CCl₄(g) → CCl₃ (on 1 Ru) + Cl (on 1 Ru), where the CCl₃ is held only through its Cl, with no bond from its C to the surface", "notation": "A star marks an atom that is bound to the rest of the solid, a dot a dangling bond, and (g) one molecule or atom in the gas.", "surface": "bare RuO₂(110).", "molecules": ["CCl₄, carbon tetrachloride"], "series": [{"series": "A molecule breaks one of its bonds on a bare surface (the surface: bare RuO₂(110))", "what_changes": "the etchant", "here": "CCl₄"}, {"series": "A molecule breaks one of its bonds on a bare surface (the etchant: CCl₄)", "what_changes": "the surface and its site", "here": "bare RuO₂(110)"}], "method": {"slab": "The slab was cut from the bulk crystal, with 3 trilayers. The lowest is held at the bulk's places. For this record DFT relaxed all but the 36 held atoms of the slab's 108 (Ru₃₆O₇₂), in a periodic cell of 11.25 by 11.25 Å at 112° (1.18 nm²) that is 25 Å high.", "dft": "Plane-wave PAW DFT, with a cutoff of 540 eV (around which the plane waves fade out), a 3×3 mesh of k-points centred on Γ, Gaussian smearing of 0.2 eV and a dipole correction. Each gas is one molecule in a box, at the same cutoff. Structures were converged on r²SCAN+rVV10's own forces, to 0.03 eV/Å unless a doubt says otherwise, by our optimiser, in which a learned potential only chooses the next point. Each energy is then a single point with a search for lower electronic states, magnetic ones included. That search keeps the metal's magnetic order.", "search": "Paths were searched with the potential PET-MAD (PET-MAD-S 1.6, learned from r²SCAN without spin), with D3(BJ) added. From 3 choices of reacting atoms it relaxed 110 poses with the bonds half made, tried to climb from 21 of them to saddles, and drove the bonds from 10 other starts, and found 13 paths, repeats included. The choices were of these sorts: with only Cl drawn to Ru; with Cl drawn to Ru and C to O; with Cl drawn to Ru and C to Ru. 3 of the lowest paths were then tried in DFT. The record gives one that runs downhill from the gas if there is one, and otherwise the lowest, preferring those without side reactions. Each saddle has a negative curvature in DFT, and was followed down on both sides. A lower path, or another reaction altogether, may exist. Any barrier between the gas and the path's start wasn't searched for in DFT. Beside those counts, a second search from 30 new starts, with another learned potential, offered DFT two further paths. The path that is given came from it. The lowest product was sought from poses of the whole gas, and then by 752 relaxations in another learned potential, with the fragments set down at random sites or as in like cases' products. DFT relaxed 8 of the forms that those searches gave. The times that are listed leave out those searches' runs on the potentials.", "zero_point_terms": "They are harmonic, from the vibrations of 11 atoms at and around the reacting bonds, with all the others held.", "warnings": "The optimiser's points go through the program's interface for dynamics, which can warn of a trajectory's energy whenever the search jumps to an unrelated structure. A real change of electronic state at a given structure shows against its single point, and is then listed as a doubt."}, "known_errors": ["This sort of step hasn't been checked against measurements. Where 17 saddles from the same search were set against experiments, mostly for small molecules on silicon and metals, r²SCAN+rVV10's energy from the gas was off by 0.38 eV on average (70% of their mean size), and too low in 16. In a related check of 14 measured bonds of H, O, Cl and I atoms to metals, r²SCAN+rVV10 overbound by a mean 12% (28% in the four with a halogen), where RPBE erred by 5%.", "In a random 44 steps with a whole barrier, a harder search from another seed moved that by a mean 0.04 eV (3%), and lowered no highest saddle by over 0.05 eV, but in two it found only a barrier 0.3 or 0.5 eV (5 or 48%) higher. Of eight with a partial or stray path, it lowered one by 1.05 eV (75% of those barriers' mean). Of 11 with no barrier, it gave a saddle in one. ", "Energies are electronic ones, extrapolated to no smearing, with no zero-point, thermal or entropy terms and no spin–orbit coupling. They hold for this slab and coverage, and the slab's size wasn't varied for this case."], "reacting_bonds": {"mechanism_searched": "One C–Cl bond parts. The halves were drawn towards open atoms of the surface, but are free to end anywhere, or to part further.", "site_and_mechanism": "with only Cl drawn to Ru", "bonds_to_break": ["Cl110–C109"], "pairs_that_the_search_drew_together": ["Ru79–Cl110"]}, "outcome": "One saddle was found on the path. The lowest product found in which two of the gas's bonds have parted is CCl₂ (on 1 O) + 2 Cl (each on 1 Ru). The lowest product found with just one bond parted gives -1.65 eV in r²SCAN+rVV10, but has a poor site or pose, and from a better one its fragments parted further as DFT relaxed them.", "values": [{"quantity": "barrier", "definition": "The energy of the saddle less that of the path's start.", "eV": {"r²SCAN+rVV10": 0.3, "rev-vdW-DF2": 0.28, "RPBE": 0.22}, "agreement": "The slab's 2 methods with dispersion span 0.02 eV, or 7% of r²SCAN+rVV10's value.", "zero_point_term_to_add_eV": {"r²SCAN+rVV10": -0.03}}, {"quantity": "saddle's energy from the gas", "definition": "The energy of the saddle less that of the reactants apart. It's negative where the saddle lies below the gas's level.", "eV": {"r²SCAN+rVV10": -0.9, "rev-vdW-DF2": -0.82, "RPBE": 0.47}, "zero_point_term_to_add_eV": {"r²SCAN+rVV10": 0.01}}, {"quantity": "reverse barrier", "definition": "The energy of the saddle less that of the path's end.", "eV": {"r²SCAN+rVV10": 0.04, "rev-vdW-DF2": -0.06, "RPBE": 0.07}, "zero_point_term_to_add_eV": {"r²SCAN+rVV10": 0.0}}, {"quantity": "largest rise", "definition": "Each method's own largest rise from one state to a later one, between the reactants and the products, among the states that it calculated. In r²SCAN+rVV10 it's from the path's start to the saddle.", "eV": {"r²SCAN+rVV10": 0.3, "rev-vdW-DF2": 0.34, "RPBE": 0.47}, "agreement": "The slab's 2 methods with dispersion span 0.04 eV, or 13% of r²SCAN+rVV10's value.", "zero_point_term_to_add_eV": {"r²SCAN+rVV10": -0.03}}, {"quantity": "adsorption energy", "definition": "The energy of the path's start less that of the reactants apart. It's negative where the gas binds, before it reacts. Only places near the reacting sites were searched.", "eV": {"r²SCAN+rVV10": -1.2, "rev-vdW-DF2": -1.1, "RPBE": 0.25}, "zero_point_term_to_add_eV": {"r²SCAN+rVV10": 0.04}}, {"quantity": "reaction energy", "definition": "The energy of the path's end less that of the reactants apart. It's negative where the step releases energy. The product is the minimum in which this path ends, and may not be the lowest.", "eV": {"r²SCAN+rVV10": -0.94, "rev-vdW-DF2": -0.76, "RPBE": 0.4}, "zero_point_term_to_add_eV": {"r²SCAN+rVV10": 0.01}}, {"quantity": "reaction energy to the lowest product found", "definition": "The energy of a further splitting, to the lowest product of a separate search over sites and conformers, which a learned potential proposed and DFT relaxed. No path to that product was calculated. This case's series take this value. In it C109 is bonded to O108, Cl111 and Cl112; Cl110 is bonded to Ru84; Cl113 is bonded to Ru80.", "eV": {"r²SCAN+rVV10": -3.77, "rev-vdW-DF2": -3.42, "RPBE": -2.0}}], "rate_constants": {"about": "log₁₀ of rates in s⁻¹ over one saddle at one site, by harmonic transition-state theory. Each takes its method's energies, and r²SCAN+rVV10's quantum vibrations of the atoms that the zero-point terms cover, with those under 50 cm⁻¹ raised to that. The spread is that of the methods with dispersion. It isn't the whole error, since tunnelling, other paths, anharmonic motion and the other atoms' entropy are left out. None is given where a barrier is too low for the theory, or from a molecule that the method binds by under 3kT. They haven't been checked against measurements, and aren't rates of growth or etching.", "tables": [{"of": "From the path's start over the saddle. The molecule can desorb instead, so this doesn't rank gases by how readily they react.", "rates": [{"celsius": 25, "log10_per_second": {"r²SCAN+rVV10": 8.1, "rev-vdW-DF2": 8.4, "RPBE": null}, "spread_in_decades": 0.3}, {"celsius": 250, "log10_per_second": {"r²SCAN+rVV10": 10.3, "rev-vdW-DF2": 10.4, "RPBE": null}, "spread_in_decades": 0.1}, {"celsius": 600, "log10_per_second": {"r²SCAN+rVV10": 11.4, "rev-vdW-DF2": 11.5, "RPBE": null}, "spread_in_decades": 0.1}]}, {"of": "Backwards from the path's end over the saddle.", "rates": [{"celsius": 25, "log10_per_second": {"r²SCAN+rVV10": 11.4, "rev-vdW-DF2": null, "RPBE": 10.8}}, {"celsius": 250, "log10_per_second": {"r²SCAN+rVV10": 11.6, "rev-vdW-DF2": null, "RPBE": 11.3}}, {"celsius": 600, "log10_per_second": {"r²SCAN+rVV10": 11.8, "rev-vdW-DF2": null, "RPBE": 11.5}}]}]}, "notes": ["In rev-vdW-DF2 the atoms' moments differ much from r²SCAN+rVV10's in the surface before the step, the path's start, the saddle and the path's end.", "In RPBE the atoms' moments differ much from r²SCAN+rVV10's in the surface before the step, the path's start, the saddle and the path's end."], "states": {"about": "All of these are r²SCAN+rVV10's, unless a key names another method. An atom's number is its place in the cell, and a bonded neighbour is any atom within about 1.3 times the sum of the covalent radii, which at a saddle can be a mere contact. Energies count from the surface before the step, with any arriving gas far away. An imaginary wavenumber is from DFT's curvature along a direction that the optimiser's model gave, so its size is a lower limit. Atoms' moments are Hirshfeld's. Where a molecule has no bound empty level, its LUMO is a state of its box. A d band's centre is taken from 10 eV below the Fermi level to 5 eV above. The dipole is the whole cell's, and is positive where its positive end is on top.", "in_order": [{"state": "the surface before the step", "is": "a minimum", "bonded_neighbours_Å": {"Ru79": "O67 1.85, O93 1.97, O91 1.97, O101 1.97, O100 1.97"}, "bader_charges_e": {"Ru79": 1.74}, "moments_muB": {"cell": 10.12, "Ru79": -0.88}, "work_function_eV": 5.67, "d_band_centres_from_the_fermi_level_eV": {"Ru79": -1.42}, "cell's_moment_by_method_muB": {"r²SCAN+rVV10": 10.1, "rev-vdW-DF2": 6.4, "RPBE": 7.6}, "dipole_e_Å": 0.07}, {"state": "the arriving gas", "is": "a molecule of CCl₄", "lengths_Å": {"Cl110–C109": 1.77}, "bonded_neighbours_Å": {"C109": "Cl111 1.77, Cl112 1.77, Cl113 1.77, Cl110 1.77", "Cl110": "C109 1.77"}, "bader_charges_e": {"C109": 0.54, "Cl110": -0.13}, "homo_lumo_gap_eV": {"r²SCAN+rVV10": 5.31}}, {"state": "the path's start", "is": "a minimum", "energy_eV": -1.2, "lengths_Å": {"Cl110–C109": 1.82, "Ru79–Cl110": 2.55}, "bonded_neighbours_Å": {"Ru79": "O67 1.88, O91 1.97, O101 1.97, O100 1.99, O93 1.99, Cl110 2.55", "C109": "Cl113 1.72, Cl111 1.76, Cl110 1.82, Cl112 1.83", "Cl110": "C109 1.82, Ru79 2.55"}, "bader_charges_e": {"Ru79": 1.71, "C109": 0.51, "Cl110": -0.12, "sum over the atoms from the gas": 0.13}, "moments_muB": {"cell": 10.24, "Ru79": -0.75, "C109": 0.0, "Cl110": 0.0}, "work_function_eV": 4.88, "dipole_e_Å": 0.59, "other_bonds_since_the_reactants": "Ru80–Cl112 formed"}, {"state": "the saddle", "is": "a saddle", "energy_eV": -0.9, "lengths_Å": {"Cl110–C109": 2.42, "Ru79–Cl110": 2.32}, "imaginary_wavenumber_per_cm": 113, "bonded_neighbours_Å": {"Ru79": "O67 1.94, O91 1.98, O101 1.98, O100 1.99, O93 2.00, Cl110 2.32", "C109": "Cl113 1.69, Cl111 1.70, Cl112 1.76", "Cl110": "Ru79 2.32"}, "bader_charges_e": {"Ru79": 1.77, "C109": 0.45, "Cl110": -0.36, "sum over the atoms from the gas": -0.16}, "moments_muB": {"cell": 10.6, "Ru79": -0.93, "C109": 0.31, "Cl110": -0.01}, "work_function_eV": 5.22, "dipole_e_Å": 0.37, "other_bonds_since_the_reactants": "Ru80–Cl112 formed"}, {"state": "the path's end", "is": "a minimum", "energy_eV": -0.94, "lengths_Å": {"Cl110–C109": 2.87, "Ru79–Cl110": 2.29}, "bonded_neighbours_Å": {"Ru79": "O67 1.96, O91 1.98, O101 1.98, O100 1.99, O93 1.99, Cl110 2.29", "C109": "Cl113 1.68, Cl111 1.69, Cl112 1.73", "Cl110": "Ru79 2.29"}, "bader_charges_e": {"Ru79": 1.8, "C109": 0.43, "Cl110": -0.45, "sum over the atoms from the gas": -0.29}, "moments_muB": {"cell": 10.75, "Ru79": -1.04, "C109": 0.48, "Cl110": -0.08}, "work_function_eV": 5.45, "dipole_e_Å": 0.22, "other_bonds_since_the_reactants": "Ru80–Cl112 formed"}]}, "structures": {"about": "Positions in Å of the reacting groups and the atoms that hold them, with the vacuum along +z. The minima and saddles are r²SCAN+rVV10's. The slab is periodic in its plane, so two bonded atoms may be printed a cell apart.", "the path's start": "O67 7.87 6.10 11.59; Ru79 7.89 6.09 13.47; Ru80 10.45 4.36 13.47; O91 9.86 6.24 13.53; O93 7.27 7.98 13.60; O100 5.92 5.98 13.61; O101 8.49 4.22 13.56; C109 9.01 4.99 16.91; Cl110 8.06 6.26 16.01; Cl111 9.51 5.73 18.43; Cl112 10.54 4.58 16.01; Cl113 8.05 3.58 17.17", "the saddle": "O67 7.88 6.10 11.61; Ru79 7.89 6.10 13.55; Ru80 10.45 4.35 13.46; O91 9.86 6.23 13.56; O93 7.26 7.99 13.56; O100 5.90 5.98 13.58; O101 8.49 4.21 13.57; C109 9.33 4.68 17.07; Cl110 7.89 6.21 15.87; Cl111 9.73 5.65 18.41; Cl112 10.73 4.39 16.03; Cl113 8.34 3.34 17.36", "the path's end": "O67 7.88 6.10 11.61; Ru79 7.88 6.10 13.57; Ru80 10.45 4.35 13.47; O91 9.86 6.23 13.58; O93 7.26 7.99 13.55; O100 5.90 5.98 13.56; O101 8.49 4.22 13.59; C109 9.68 4.49 17.21; Cl110 7.81 6.19 15.86; Cl111 10.04 5.60 18.44; Cl112 10.93 4.28 16.03; Cl113 8.69 3.18 17.54"}, "notes_on_the_results": {"doubts": ["This slab's lowest state is magnetic in r²SCAN+rVV10, and more weakly so in RPBE, which wasn't checked against a measurement."]}, "run_times": ["search for the step's paths with the learned potential PET-MAD and D3(BJ) (113 atoms): 3,182 s on 16 vCPUs (Intel Xeon).", "starts for a second search with the learned potential PET-MAD and D3(BJ) (113 atoms): 375 s on 8 vCPUs (AMD EPYC).", "searches for saddles and their ends with a learned potential, and not DFT (113 atoms): 86 s on one shared H100.", "single points on a second search's paths with the learned potential PET-MAD and D3(BJ) (113 atoms): 88 s on 4 vCPUs (AMD EPYC).", "r²SCAN+rVV10 relaxation, with the learned potential PET-MAD choosing the steps, 12 runs (108 to 113 atoms): 795 to 3,488 s each on 32 vCPUs (AMD EPYC, AMD EPYC 9755, Intel Xeon, Intel Xeon 6975P-C).", "r²SCAN+rVV10 single point, with a search for lower electronic states, 15 runs (108 to 113 atoms): 274 to 1,542 s each on 32 vCPUs (AMD EPYC, AMD EPYC 9755, Intel Xeon, Intel Xeon 6975P-C).", "r²SCAN+rVV10 relaxation of a molecule in the DFT code, with the learned potential PET-MAD choosing the steps (5 atoms): 26 s on 8 vCPUs (AMD EPYC).", "r²SCAN+rVV10 single point of a molecule in the DFT code, with a search for lower electronic states (5 atoms): 29 s on 8 vCPUs (AMD EPYC).", "r²SCAN+rVV10 search for saddles and their ends in the DFT code, with the learned potential PET-MAD choosing the steps (113 atoms): 5,081 s on 32 vCPUs (AMD EPYC).", "rev-vdW-DF2 single point, with a search for lower electronic states, 2 runs (108 to 113 atoms): 499 to 725 s each on 32 vCPUs (AMD EPYC, AMD EPYC 9755).", "RPBE single point, with a search for lower electronic states, 2 runs (108 to 113 atoms): 470 to 703 s each on 32 vCPUs (AMD EPYC 9755, Intel Xeon).", "rev-vdW-DF2 single point of a molecule in the DFT code, with a search for lower electronic states (5 atoms): 22 s on 8 vCPUs (AMD EPYC).", "RPBE single point of a molecule in the DFT code, with a search for lower electronic states (5 atoms): 11 s on 8 vCPUs (AMD EPYC).", "rev-vdW-DF2 single points on 3 structures in the DFT code, with a search for lower electronic states (113 atoms): 665 s on 32 vCPUs (AMD EPYC).", "RPBE single points on 3 structures in the DFT code, with a search for lower electronic states (113 atoms): 1,152 s on 32 vCPUs (AMD EPYC).", "r²SCAN+rVV10 force constants by finite differences in the DFT code, 4 runs (108 to 113 atoms): 2,648 to 6,338 s each on 32 vCPUs (AMD EPYC, Intel Xeon).", "r²SCAN+rVV10 force constants by finite differences in the DFT code (5 atoms): 99 s on 8 vCPUs (AMD EPYC)."]}